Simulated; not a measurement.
{"formula": "La2Si2O7", "space_group": "P2_1/c", "property": "elastic stiffness", "method": {"name": "r²SCAN, from the stresses under strains of about 1% with the atoms relaxed, at 0 K", "program": "dft", "known_error": "In our tests of r²SCAN on semiconductors and insulators without moments, the bulk modulus was typically 6% from the measured one (167 crystals), and the shear modulus 4%, mostly too high (57)."}, "notes": ["The constants are the independent ones, in Voigt's notation, with x along a and y in the plane of a and b.", "The first three moduli are a polycrystal's, as Hill's means of Reuss's and Voigt's bounds, and they give the sound speeds and the Debye temperature. The hydrostatic bulk modulus is a single crystal's, in the limit of zero pressure. The minimum conductivity is Cahill's estimate of what vibrations alone would carry in the same solid fully disordered, at high temperature, and isn't the crystal's.", "An elastically stable crystal can still have unstable vibrations.", "The remaining notes are on the crystal's structure and ground state.", "The gap in r²SCAN is typically 20 to 30% too narrow, by our tests."], "caution": "The crystal's structure or ground state is in some doubt; see the notes after the results.", "structure": {"cell": {"a": 5.444, "b": 8.794, "c": 14.23, "beta": 112.09}, "sites": [["La", "4e", 0.0201, 0.189, 0.2673], ["La", "4e", 0.346, 0.1097, 0.5891], ["Si", "4e", 0.2945, 0.7431, 0.028], ["Si", "4e", 0.4113, 0.5094, 0.6795], ["O", "4e", 0.0754, 0.6529, 0.0598], ["O", "4e", 0.2277, 0.7339, 0.9077], ["O", "4e", 0.2462, 0.5856, 0.7417], ["O", "4e", 0.2738, 0.035, 0.7538], ["O", "4e", 0.3345, 0.1683, 0.1734], ["O", "4e", 0.3315, 0.5821, 0.5668], ["O", "4e", 0.4294, 0.1445, 0.4208]], "relaxed_in": "r²SCAN", "starting_structure": "a calculated one from the Materials Project"}, "values": {"bulk_modulus_GPa": 88.0, "shear_modulus_GPa": 41.2, "young_modulus_GPa": 107, "poisson_ratio": 0.3, "elastically_stable": true, "elastic_constants_GPa": {"C11": 131, "C12": 51.1, "C13": 50.7, "C22": 154, "C23": 76.4, "C33": 167, "C44": 49.4, "C55": 47.8, "C66": 26.6, "C15": 8.7, "C25": 2.8, "C35": 9.0, "C46": -7.1}, "density_g_per_cm3": 4.69, "hydrostatic_bulk_modulus_GPa": 86.3, "bulk_modulus_bounds_GPa": [86.3, 89.7], "shear_modulus_bounds_GPa": [39.5, 43.0], "universal_anisotropy_index": 0.48, "bulk_over_shear_modulus": 2.14, "young_moduli_along_x_y_z_GPa": [108, 112, 122], "linear_compressibilities_along_x_y_z_per_TPa": [5.32, 3.3, 2.96], "longitudinal_sound_speed_km_per_s": 5.52, "transverse_sound_speed_km_per_s": 2.96, "mean_sound_speed_km_per_s": 3.31, "debye_temperature_K": 405, "minimum_lattice_thermal_conductivity_W_per_m_K": 1.1}, "measured": ["Measured: density 4.85 g/cm³ (monoclinic).", "Measured: density 4.61 g/cm³ (type G (pseudo-orthorhombic, P21/n), powder, 293 K, pycnometer)."], "ground_state": {"method": "r²SCAN", "program": "dft", "energy_above_hull_meV_per_atom": 5, "magnetic_order": "none"}, "notes_on_the_results": {"notes": ["The remaining notes are on the crystal's structure and ground state.", "The crystal lies 5 meV per atom above another structure of this formula, in space group P4_1."]}, "run_times": {"this_property": ["r²SCAN relaxation in a fixed cell for the elastic constants, 4 runs (44 atoms, 36 k-points, 6 steps): 93 s to 2.3 min each on 4 vCPUs, summing to 7.7 min.", "r²SCAN relaxation in a fixed cell for the elastic constants, 5 runs (44 atoms, 36 k-points): from 19 s (3 steps) to 3.0 min (6 steps) on 16 vCPUs, summing to 5.8 min.", "Together these used 2.1 vCPU-hours."]}}